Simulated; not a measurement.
{"defect": "a dangling bond on Si, backed by three C", "passivant": "O", "place": "0.7 Å into the 4H-SiC from interface 1, the Si face, (0001), of 4H-SiC under nitrided SiO₂", "stack": "nitrided SiO₂ on the polar faces of 4H-SiC", "series": ["one dangling bond's passivants (at H183, a dangling bond on Si, backed by three C) in a stack of nitrided SiO₂ on the polar faces of 4H-SiC, by the passivant"], "model": "The clean cell has 283 atoms and is 11.1 × 11.1 Å in the plane. It repeats 15 Å of 4H-SiC and 12 Å of amorphous SiO₂, with no vacuum. In the plane the 4H-SiC has r²SCAN's lattice constant (a = 3.078 Å). The film is one small, fully bonded network of about 2.3 g/cm³, which stands in for the glass. It has five N atoms near interface 1, but its band edges and permittivity are taken as the pure oxide's. Interface 1 has six Si–O and five Si–N bonds to the film, with one C adatom on three Si. Interface 2 has three C–Si and three C–O bonds to the film, with eight threefold N atoms in place of C. The cell is one of 48 networks that were annealed by switching bonds under a model of springs, with three H atoms on chosen sorts of site. The learned potential PET-MAD relaxed the lowest, and r²SCAN chose among eight for a low energy, a clean gap, a small field in the channel and a usual density. The cell was aged until 47 anneals and pushes with PET-MAD proposed nothing that r²SCAN put 0.01 eV lower. r²SCAN then relaxed its atoms and its period. A real interface has many local structures, and this is only one.", "method": "Plane-wave PAW DFT in our DFT code, with waves that fade out about a cutoff of 510 eV and end at 561, the one k-point (¼, ¼, ¼) and 0.01 eV of Gaussian smearing. The meta-GGA r²SCAN and the screened hybrid HSE06 each relaxed all the atoms, at a fixed lattice. The learned potential PET-MAD, which knows no charge, relaxed 12 starts of the bare defect and 40 with the passivant, and proposed their forms. Rough neutral single points, and then the relaxed states' orbitals, suggested which charges could be stable with the Fermi level between about -1.6 and 4.7 eV on HSE06's scale below. No charge past ±4 was tried, nor past ±2 in a cell that differs from the clean one only by an O atom or an added H. r²SCAN relaxed the likeliest forms, and any that were built by rule, with the charge +1, 0 or −1 when bare and +3, +2, +1, 0 or −1 with the passivant. In each charge that the passivated one held, it also relaxed any new form among the lowest two that another learned potential found from those forms and 32 or more distortions. For the passivated defect that search had two rounds, whose starts and forms are counted together, repeats included. The second had more and other distortions, and handed up to twice as many forms to r²SCAN. HSE06 relaxed the lowest of them, and further starts. Each charge's lowest state was then solved again with a free spin and a search for lower electronic states. A charge counts only if it stays at the defect, and its periodic images are removed by this study's own solution of Komsa and Pasquarello's model for layered dielectrics. The single points are only of the charges that HSE06 holds. So small a cell can't show a shallow level. A layer's band edges are calculated apart, in the same functional on a k-mesh, and lined up by the potential at its inner atoms. They are the bulk material's, and lack a thin layer's confinement, though a monolayer's are those of the lone sheet. A crystal's have r²SCAN's shift from spin–orbit coupling, which nothing else has, and a glass's lie in the tails of its bands. No energy has vibrations or temperature.", "known_errors": "Against 10 measured activation energies of H₂'s reaction with dangling bonds and of the H's loss, with zero-point terms, HSE06 was 0.35 eV off on average (16% of their size). That missed our marks, but beat predicting no change between like cases. The others' mean misses were: HISS 0.36 eV (17%), r²SCAN 0.39 eV (18%). At the Si and Ge of a channel, its barriers counted from H₂ in the gas were on average 0.33 eV too low (21%), and its energies to free an H atom 0.48 eV too high (18%). Some of the measured barriers count from H₂ dissolved in the oxide, which could move that first error by 0.1 eV (6%) either way. Those are all in Si, SiGe, SiC or SiO₂, and no other material's, passivant's or step's energy was checked. r²SCAN's anharmonic X–H stretches were on average 2.6% from 12 measured ones, some of them on free surfaces. That failed our check, as it did no better between like cases than predicting no change. Against 10 measured levels of dangling bonds at Si and SiC under SiO₂, HSE06 was 0.58 eV off on average (28% of the gap). That failed our check, as it did no better between like cases than predicting no change. On Si its +1/0 levels were on average 0.31 eV too low (28%), and its 0/−1 levels 0.13 eV too high (12%). On SiC those of a C adatom over a second-layer C, which may not be the measured centre, were 2.01 eV too high (62%). On the hollow site, which was tried afterwards, its +1/0 level was 0.43 eV too low (13%), and its 0/−1 level 0.92 eV too high (28%). Against 46 measured levels of main-group defects in bulk crystals, placed in the middle of such stacks' channels, HSE06 gave a value for 43, and was 0.13 eV off on average (7% of the gap). That missed our marks, but beat predicting no change between like cases. Against 24 measured levels of transition metals placed likewise, HSE06 was 0.18 eV off on average (13% of the gap). That passed our check. Against 9 measured levels in insulators, which are less surely assigned, HSE06 gave a value for 7, and was 0.54 eV off on average (8% of the insulator's calculated gap), mostly too low. That missed our marks, but beat predicting no change between like cases. Against 36 measured valence offsets at insulators, HSE06 was 0.73 eV off on average (36% of their size), mostly too low. That missed our marks, but beat predicting no change between like cases. HSE06's isotropic hyperfine couplings were a median of 22% from 9 measured ones. That missed our marks, but beat predicting no change between like cases. A 4×4 k-mesh moved r²SCAN's formation energies of seven defects by up to 0.03 eV (about 1%) in a stack on Si that is 12 Å wide, and a Si vacancy's by 0.18 eV (about 5%) in one of 11 Å. The search for forms had one round unless the method says two, and it can miss a lower one, above all in a glass. After one round, a harder search put some charge over 0.1 eV lower in r²SCAN in 18 of 70 random defects, by 0.55 eV on average (19% of those formation energies) and up to 1.3. After two, a third round did so in 8 of 50 others, by 0.47 eV on average (23% of those formation energies) and up to 1.0. A state with fewer than two unpaired electrons had our DFT code's light search for lower electronic states, and its standard one lowered none of 180 such states. In 139 defects, VASP's r²SCAN levels on the same structures differed by 0.02 eV on average (0.8% of the first layer's HSE06 gap). In 73 cases drawn at random, a wider search from another seed found a passivated form over 0.1 eV lower in r²SCAN for 21, by up to 3.44 eV (74% of its binding energy). In 69 cases, VASP's r²SCAN binding energy on the same structures differed by 0.03 eV on average (0.5%).", "notes": ["The stack was built round an H atom at this site, so a larger passivant may have less room than one that was there as the insulator grew.", "In each charge the search preferred forms in which the passivant stays as a cap on that atom. One with other bonds can be lower.", "In HSE06 the passivant isn't only a cap, as it also bonds to other atoms: in charge +1, N186; in charge −1, Si210. Such a charge's energies aren't those of one bond.", "With the passivant: In r²SCAN charge +1 lies 0.51 eV lower, by its relaxation alone, once the defect has moved to a site nearby, which isn't counted here.", "With the passivant: The defect may have further levels in its own layer's wider gap, since a charge whose orbital lies in the bands of 4H-SiC can't be kept on it here.", "With the passivant: At a level outside the gap of 4H-SiC, one of the two charges would in time give its carrier to those bands. It stays at the defect here, since this thin cell's gap is wider or its own atoms hold it."], "conventions": "Edges, levels and orbitals count from each functional's own valence edge of 4H-SiC, where that layer comes nearest to the bare defect. A built-in field makes that edge vary with depth, which moves any energy that changes the charge. A binding energy is what it takes to remove the passivant, and a reaction energy is negative where passivation gives energy off. An energy at an edge or at mid-gap has the Fermi level there in 4H-SiC, and each defect in its lowest held charge. Atoms keep their numbers in the clean stack, added ones follow those, and z runs across the layers. Each near atom is at its periodic image nearest the defect, so a bond may cross the cell's edge. An IAO charge is an atom's charge in our DFT code's intrinsic atomic orbitals.", "band_edges_eV": {"HSE06": {"4H-SiC": {"valence": 0.0, "conduction": 3.13}, "amorphous SiO₂": {"valence": -2.55, "conduction": 4.92}}, "HISS": {"4H-SiC": {"valence": 0.0, "conduction": 3.67}, "amorphous SiO₂": {"valence": -2.93, "conduction": 5.61}}, "TASK": {"4H-SiC": {"valence": 0.0, "conduction": 2.96}, "amorphous SiO₂": {"valence": -2.38, "conduction": 6.11}}, "r²SCAN": {"4H-SiC": {"valence": 0.0, "conduction": 2.6}, "amorphous SiO₂": {"valence": -2.12, "conduction": 4.25}}, "G₀W₀ from HSE06, in the bulk crystal, on HSE06's scale, with no like correction to the defect's levels": {"known_error": "G₀W₀'s edges aren't shown to be better than the hybrids'. It has no vertex terms or vibrations, its gap of Si is 1.41 eV, or 26% over the 1.12 measured at room temperature, and a start from r²SCAN made seven crystals' gaps 6 to 15% narrower.", "4H-SiC": {"valence": -0.68, "conduction": 3.01}}}, "binding_energy_eV": {"against a free O atom": {"with both in charge +1": {"HSE06": 3.13, "HISS": 3.02, "r²SCAN": 3.33}, "with both in charge 0": {"HSE06": 4.74, "HISS": 4.73, "r²SCAN": 5.08}, "with both in charge −1": {"HSE06": 7.88, "HISS": 7.98, "r²SCAN": 8.18}, "at the valence edge": {"HSE06": 3.51, "HISS": 3.02, "r²SCAN": 4.68}, "at mid-gap": {"HSE06": 6.61, "HISS": 6.5, "r²SCAN": 7.04}, "at the conduction edge": {"HSE06": 7.88, "HISS": 7.98, "r²SCAN": 8.18}}}, "reaction_energy_at_mid-gap_eV": {"exchanging atoms with O₂ molecules": {"HSE06": -3.89, "HISS": -3.97, "r²SCAN": -4.22}, "from H₂O, giving off H₂": {"HSE06": -1.28, "HISS": -1.21, "r²SCAN": -1.73}}, "effect on the gap of 4H-SiC": {"bare, it has a deep level in the gap; with the passivant, it has the charge −1 across the gap, as a fixed charge or an ionised acceptor": ["HSE06", "TASK", "r²SCAN"], "bare, it has a deep level in the gap; with the passivant, it has a deep level in the gap": ["HISS"]}, "lowest_held_charges_as_the_Fermi_level_rises_through_that_gap": {"bare": {"HSE06": ["+1", "0", "−1"], "HISS": ["+1", "0", "−1"], "TASK": ["+1", "0", "−1"], "r²SCAN": ["+1", "0", "−1"]}, "passivated": {"HSE06": ["−1"], "HISS": ["+1", "−1"], "TASK": ["−1"], "r²SCAN": ["−1"]}}, "charge_transition_levels_eV": {"bare": {"+1/0": {"HSE06": 1.54, "HISS": 1.82, "TASK": 1.16, "r²SCAN": 1.07}, "0/−1": {"HSE06": 2.83, "HISS": 3.31, "TASK": 2.61, "r²SCAN": 2.44}}, "passivated": {"+1/0, which are never the lowest together in HSE06": {"HSE06": -0.07, "HISS": 0.11, "TASK": -1.25, "r²SCAN": -0.69}, "+1/−1": {"HSE06": -0.19, "HISS": 0.09, "TASK": -1.07, "r²SCAN": -0.67}, "0/−1, which are never the lowest together in HSE06": {"HSE06": -0.3, "HISS": 0.07, "TASK": -0.89, "r²SCAN": -0.66}}}, "agreement_of_the_functionals": {"spread_of_the_binding_energy_at_mid-gap": "0.54 eV, or 8% of HSE06's binding energy", "all_give_the_reaction_with_the_elements_one_sign": true}, "bare_at_mid-gap_in_HSE06": [{"charge": "0", "net_spin_moment_mu_B": 1, "atoms": [{"atom": "Si177", "bonds_angstrom": {"C163": 1.895, "C161": 1.901, "C164": 1.902}, "bond_angles_degrees": [109.5, 110.6, 111.8], "iao_charge": 0.75, "iao_charge_in_the_clean_stack": 0.9}], "largest_move_of_a_host_atom_angstrom": {"within 5 Å": 0.02, "beyond": 0.01}, "hirshfeld_spins": {"Si177": 0.59}, "hyperfine_couplings_MHz": [{"atom": "Si177", "isotope": "Si-29", "isotropic": -592.8, "principal_values": [-737.1, -521.0, -520.4]}, {"atom": "C161", "isotope": "C-13", "isotropic": 28.4, "principal_values": [23.0, 23.3, 39.0]}, {"atom": "Si146", "isotope": "Si-29", "isotropic": -29.5, "principal_values": [-34.9, -27.2, -26.3]}, {"atom": "Si149", "isotope": "Si-29", "isotropic": -29.6, "principal_values": [-34.9, -27.3, -26.6]}], "localised_orbitals": [{"eV": 0.98, "spin": "up", "filling": 1.0, "share_on_the_near_atoms": 0.86, "largest_shares": {"Si177": 0.51, "C161": 0.08}}, {"eV": 3.31, "spin": "down", "filling": 0.0, "share_on_the_near_atoms": 0.78, "largest_shares": {"Si177": 0.43}}], "included_correction_for_periodic_images_eV": 0.0}], "passivated_in_HSE06": [{"charge": "+1", "net_spin_moment_mu_B": 0, "atoms": [{"atom": "O284", "bonds_angstrom": {"N186": 1.467, "Si177": 1.766}, "bond_angles_degrees": [118.2], "iao_charge": -0.54}, {"atom": "Si177", "bonds_angstrom": {"O284": 1.766, "C163": 1.851, "C164": 1.875, "C161": 1.934}, "bond_angles_degrees": [94.7, 103.4, 108.3, 108.5, 114.8, 127.0], "iao_charge": 1.24, "iao_charge_in_the_clean_stack": 0.9}], "new_bonds_angstrom": {"Si177–O284": 1.77, "N186–O284": 1.47}, "largest_move_of_a_host_atom_angstrom": {"within 5 Å": 0.44, "beyond": 0.24}, "included_correction_for_periodic_images_eV": 0.11}, {"charge": "0", "net_spin_moment_mu_B": 1, "atoms": [{"atom": "O284", "bonds_angstrom": {"Si177": 1.645}, "iao_charge": -0.52}, {"atom": "Si177", "bonds_angstrom": {"O284": 1.645, "C163": 1.88, "C164": 1.888, "C161": 1.901}, "bond_angles_degrees": [99.8, 109.8, 110.8, 111.0, 111.9, 113.1], "iao_charge": 1.25, "iao_charge_in_the_clean_stack": 0.9}], "new_bonds_angstrom": {"Si177–O284": 1.64}, "largest_move_of_a_host_atom_angstrom": {"within 5 Å": 0.04, "beyond": 0.02}, "hirshfeld_spins": {"O284": 0.78}, "hyperfine_couplings_MHz": [{"atom": "O284", "isotope": "O-17", "isotropic": -36.2, "principal_values": [-288.6, 88.9, 91.2]}, {"atom": "C161", "isotope": "C-13", "isotropic": 30.8, "principal_values": [21.1, 21.3, 50.1]}, {"atom": "Si177", "isotope": "Si-29", "isotropic": 45.8, "principal_values": [43.0, 44.8, 49.6]}, {"atom": "Si146", "isotope": "Si-29", "isotropic": -5.2, "principal_values": [-10.4, -2.8, -2.4]}], "localised_orbitals": [{"eV": 1.21, "spin": "down", "filling": 0.0, "share_on_the_near_atoms": 0.94, "largest_shares": {"O284": 0.72}}], "included_correction_for_periodic_images_eV": 0.0}, {"charge": "−1", "net_spin_moment_mu_B": 0, "atoms": [{"atom": "O284", "bonds_angstrom": {"Si210": 1.632, "Si177": 1.643}, "bond_angles_degrees": [114.7], "iao_charge": -0.9}, {"atom": "Si177", "bonds_angstrom": {"O284": 1.643, "C161": 1.873, "C164": 1.885, "C163": 1.891}, "bond_angles_degrees": [105.4, 105.6, 108.8, 111.2, 112.6, 112.9], "iao_charge": 1.27, "iao_charge_in_the_clean_stack": 0.9}, {"atom": "Si210", "bonds_angstrom": {"O226": 1.597, "O284": 1.632, "O232": 1.633, "N186": 1.701}, "bond_angles_degrees": [106.2, 107.5, 107.7, 110.2, 111.0, 114.1], "iao_charge": 1.73, "iao_charge_in_the_clean_stack": 1.73}, {"atom": "O282", "bonds_angstrom": {"Si211": 1.613, "Si178": 1.804}, "bond_angles_degrees": [134.7], "iao_charge": -0.92, "iao_charge_in_the_clean_stack": -0.9}], "new_bonds_angstrom": {"Si177–O284": 1.64, "Si178–O282": 1.8, "Si210–O284": 1.63}, "broken_bonds_angstrom": {"Si210–O282": 3.4}, "largest_move_of_a_host_atom_angstrom": {"within 5 Å": 1.4, "beyond": 0.47}, "included_correction_for_periodic_images_eV": 0.12, "near_atoms_angstrom": {"O284": [0.07, -0.08, 0.8], "Si177": [0.05, 0.07, -0.84], "Si210": [1.28, -1.01, 1.38], "C161": [-1.67, -0.47, -1.36], "C163": [1.36, -1.13, -1.48], "C164": [0.48, 1.81, -1.41], "O232": [1.06, -2.53, 0.81], "N186": [2.73, -0.29, 0.87], "Si176": [1.0, -2.84, -0.8], "Si173": [-2.09, -2.24, -0.71], "Si174": [-2.94, 0.8, -0.84], "Si179": [3.06, -0.61, -0.81], "Si169": [-0.8, 3.06, -0.82], "Si180": [2.18, 2.36, -0.8], "O255": [-3.15, 0.78, 0.78], "O226": [1.21, -1.08, 2.97], "Si146": [-1.65, -0.44, -3.27], "Si148": [1.37, -1.14, -3.32], "Si149": [0.49, 1.81, -3.3], "O282": [4.04, -3.0, 1.21], "Si178": [4.15, -3.72, -0.43], "Si211": [5.03, -2.13, 2.14]}}], "higher_forms_with_the_passivant": {"charge −1": {"r²SCAN": [{"eV_higher": 1.16, "net_spin_moment_mu_B": 0, "new_bonds_angstrom": {"Si177–O284": 1.55}}]}}, "charges_tried_and_not_held_with_the_passivant": {"r²SCAN": {"+3": "a hole lay in the stack's own filled states, wholly or in part", "+2": "a hole lay in the stack's own filled states, wholly or in part"}}, "run_times": ["r²SCAN relaxation in our DFT code, 5 runs (282 to 283 atoms): 42 to 131 s each on 16 vCPUs (AMD EPYC).", "search of the defect's forms with the learned potential PET-MAD, 3 runs (282 to 283 atoms): 244 to 426 s each on 16 vCPUs (AMD EPYC, Intel Xeon).", "r²SCAN single point with a search for lower states in our DFT code, 4 runs (282 to 283 atoms): 96 to 151 s each on 16 vCPUs (AMD EPYC).", "r²SCAN rough single points on the proposed forms in our DFT code, 4 runs (282 to 283 atoms): 16 to 92 s each on 16 vCPUs (AMD EPYC, AMD EPYC 9755, Intel Xeon 6975P-C).", "HSE06 relaxation in our DFT code (283 atoms): 272 s on 16 vCPUs (AMD EPYC).", "HSE06 single point with a search for lower states in our DFT code, 4 runs (283 atoms): 30 to 43 s each on one H100.", "HSE06 relaxation in our DFT code, 3 runs (282 atoms): 15 to 24 s each on one H200.", "HSE06 single point with a search for lower states in our DFT code, 3 runs (282 atoms): 29 to 41 s each on one H200.", "HISS single point with a search for lower states in our DFT code, 4 runs (282 to 283 atoms): 46 to 56 s each on one H200.", "TASK single point with a search for lower states in our DFT code, 4 runs (282 to 283 atoms): 86 to 167 s each on 16 vCPUs (AMD EPYC).", "r²SCAN relaxation in our DFT code, 14 runs (283 atoms): 10 to 20 s each on one H100.", "relaxations with a learned potential, and not DFT, 6 runs (283 atoms): 7 to 15 s each on one shared H100.", "r²SCAN single point with a search for lower states in our DFT code, 3 runs (283 atoms): 11 to 13 s each on one H100.", "HSE06 relaxation in our DFT code, 3 runs (283 atoms): 15 to 27 s each on one H100.", "HISS single point with a search for lower states in our DFT code, 3 runs (283 atoms): 46 to 86 s each on one H100.", "TASK single point with a search for lower states in our DFT code, 3 runs (283 atoms): 11 to 17 s each on one H100."]}